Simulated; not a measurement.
{"step": "Al(C2H5)3Br* + TiBr3* → Al(C2H5)2Br* + Ti(C2H5)Br3*", "face": "γ-TiAl(110)", "about": "Part of a network of reactions for the thermal atomic layer deposition of TiAl on itself. The slab was cut from the crystal at rev-vdW-DF2's lattice (a = 2.808, c = 4.064 Å), and is 8.4 Å thick, with its lowest 57% of atoms held and Al outermost. Its indices are those of the usual four-atom cell, whose a is √2 times that one. In rev-vdW-DF2 it had the lowest surface energy, by only 1 to 3%, of 8 endings of 5 low-index faces that aren't polar, each in its smallest cell, at chemical potentials midway between those of the film's equilibria with its two neighbouring solids. In rev-vdW-DF2's tests of this slab with Cl, CO and an adatom, a finer k-mesh than the energies' moved an energy of adsorption by up to 0.02 eV (1.3%), a wider cell (where the site was the same) by 0.02 eV (1.4%), and more held layers by 0.09 eV (6.0%), where the percentages are of those energies' mean size. The film is taken to be this form of the crystal, though it may grow in another, or be amorphous. The clean slab has no moment in rev-vdW-DF2, but r²SCAN+rVV10 has a magnetic state that is 5 meV an atom lower, which isn't used.", "method": "Plane-wave PAW DFT in our DFT code. rev-vdW-DF2 made the structures and vibrations, from starts that learned potentials proposed, and r²SCAN+rVV10, optB88-vdW and RPBE are single points on those structures. optB88-vdW is close kin to rev-vdW-DF2, so their agreement shows little, and RPBE has no dispersion, so it binds large fragments too weakly. A star marks what is adsorbed. Each fragment is alone in its cell on a clean face, where a film that grows is crowded and rough. Energies are electronic, with no zero-point energy unless they say so. The slab is Al64Ti48, with its lowest 64 atoms held, in a cell of 1.83 nm² by 27.5 Å, with a dipole correction. Its k-mesh is 2×2 shifted for structures and 2×2 shifted for energies, which are extrapolated from a Gaussian smearing of 0.2 eV. Each energy had a search for lower electronic states. rev-vdW-DF2's also tested for a magnet, and the other methods have spin only where it found one. Wavenumbers are with the slab held still, so by the reduced mass the stretch of a bond to one of its atoms is too low, by up to about half where that atom is much the lighter. Reactants and products are each at their lowest found, and apart, from runs that aren't among those timed here. Atoms count as bonded within 1.22 times the sum of their covalent radii plus 0.1 Å, and hollows of different stacking aren't told apart.", "search": "The learned potential PET-MAD began 18 scans and 40 guesses with the bonds half made, and refined the lowest, which it also tried at 24 other places. Another learned potential climbed from 32 copies of the lowest tops. DFT tried 3 of the lowest paths, and a lower one may exist. Moves between sites and conformers are taken to be faster than the step. One calculator jumped between all these structures, which is the likely cause of any warning on its trajectory's energy.", "known_errors": ["Against 15 barriers of small molecules on Ru, Rh, Ir and NiAl, derived from measurements (three are those of functionals that match molecular beams, one of them RPBE), the mean absolute error was 0.41 eV (46% of the mean size) in rev-vdW-DF2, 0.50 (55%) in r²SCAN+rVV10, 0.35 (39%) in optB88-vdW and 0.16 (18%) in RPBE. On average rev-vdW-DF2 put the 7 from the gas 0.56 eV (77%) too low, the 5 splittings on the surface 0.29 eV (31%) too low and the 3 recombinations 0.28 eV (22%) too high. In rev-vdW-DF2, 29 differences between them of over 0.2 eV (0.87 on average) were 58% off, and 86% had the right sign. So rev-vdW-DF2 missed our pass mark (0.2 eV and 25%, with differences under 50% off and 85% right in sign). RPBE met it. Trends between faces are barely tested. No measured case had a halogen, a precursor or a large ligand, or was on Mo or a silicide.", "In all 26 whole reactions that were checked against tabulated enthalpies (of metal halides, carbonyls and RuO₄), all four methods put the way from the gaseous precursor to the film too far uphill, by a mean 1.6 to 1.9 eV a molecule (47% to 57% of the mean size). Their spread doesn't show this error, and how it's shared among the steps is unknown.", "A random 162 steps were searched again on PET-MAD alone, about three times as hard and from another seed. In rev-vdW-DF2 its top was over 0.1 eV lower (about 14% of a typical barrier) in 24, and that much higher in 11. Only 10 of the lower ones were converged saddles that lead to the products, and those were at most 0.5 eV lower.", "As a test of the program alone, VASP made r²SCAN+rVV10 single points on the same structures for 1099 steps of smaller fragments without spin. Its barriers differed from our DFT code's by a mean 0.004 eV (0.6% of their mean size), and by at most 0.03."], "outcome": "The top is a saddle that was converged on DFT's forces, with a negative curvature along its mode. DFT relaxations from its two sides gave the structures before and after it. Those could stop at 0.05 eV/Å, so either may be a shelf and no true minimum.", "top_above_the_reactants_eV": {"rev-vdW-DF2": 0.28, "r²SCAN+rVV10": 0.26, "optB88-vdW": 0.29, "RPBE": 0.67, "range": "0.41 eV, 109% of their mean size (0.03 eV without RPBE)"}, "reaction_energy_eV": {"rev-vdW-DF2": -0.76, "r²SCAN+rVV10": -0.95, "optB88-vdW": -0.61, "RPBE": -0.25, "range": "0.70 eV, 109% of their mean size (0.34 eV without RPBE)", "signs": "agree"}, "rates": {"about": "By transition-state theory, at kT/h over the highest in free energy of the top and the two sides, with no tunnelling, diffusion or count of equivalent paths. Where two fragments meet, a constant is per site, and is to be multiplied by both coverages. The adsorbate's atoms vibrate harmonically on a rigid slab, with imaginary modes and those under 50 cm⁻¹ raised to that, which understates the entropy of what is loosely bound.", "°C": [200, 300, 400], "forward": {"rev-vdW-DF2_zero_point_change_to_the_top_eV": 0.03, "rev-vdW-DF2_prefactor_over_the_top_at_300_°C_per_s": "2.6e+11", "log10_rate_constant_per_s": {"rev-vdW-DF2": [8.1, 8.7, 9.1], "r²SCAN+rVV10": [8.4, 8.9, 9.3], "optB88-vdW": [8.0, 8.6, 9.0], "RPBE": [4.0, 5.3, 6.2], "range": [4.4, 3.6, 3.1], "range_without_RPBE": [0.4, 0.3, 0.3]}}, "backward": {"rev-vdW-DF2_zero_point_change_to_the_top_eV": 0.01, "rev-vdW-DF2_prefactor_over_the_top_at_300_°C_per_s": "1.6e+13", "log10_rate_constant_per_s": {"rev-vdW-DF2": [2.0, 3.9, 5.3], "r²SCAN+rVV10": [0.3, 2.5, 4.1], "optB88-vdW": [3.4, 5.2, 6.4], "RPBE": [3.3, 5.0, 6.3], "range": [3.1, 2.7, 2.3], "range_without_RPBE": [3.1, 2.7, 2.3]}}}, "in_rev-vdW-DF2": {"apart": {"Al(C2H5)3Br*": "Br to 1 Al; C to 1 Al", "TiBr3*": "Ti to 4 Al and 1 Ti; Br to 1 Al (×3)", "Al(C2H5)2Br*": "Al to 4 Al and 1 Ti; Br to 1 Al; C to 1 Al", "Ti(C2H5)Br3*": "Ti to 4 Al and 1 Ti; Br to 1 Al (×3); C to 1 Al"}, "along_the_path": {"before": {"eV_against_the_top_on_the_structures_mesh": -0.03, "parting_Al1–C17_Å": 2.29, "forming_C17–Ti24_Å": 3.72, "bonded": "Br to 1 Al (×4); C to 1 Al; Ti to 4 Al and 1 Ti"}, "top": {"eV_against_the_top_on_the_structures_mesh": 0.0, "parting_Al1–C17_Å": 2.48, "forming_C17–Ti24_Å": 3.22, "bonded": "Br to 1 Al (×4); C to 1 Al; Ti to 4 Al and 1 Ti"}, "after": {"eV_against_the_top_on_the_structures_mesh": -0.13, "parting_Al1–C17_Å": 3.73, "forming_C17–Ti24_Å": 2.46, "bonded": "Br to 1 Al (×4); C to 1 Al; Ti to 4 Al and 1 Ti"}}, "at_the_top": {"bonds_to_the_slab_Å": {"Br2–Al(s)": [2.73], "C17–Al(s)": [2.17], "Ti24–Ti(s)": [2.69], "Ti24–Al(s)": [2.88, 2.91, 2.94, 2.96], "Br25–Al(s)": [2.68], "Br26–Al(s)": [2.52], "Br27–Al(s)": [2.58]}, "own_bonds_Å": {"Al1–Br2": 2.44, "Al1–C3": 1.97, "C3–C6": 1.53, "Al1–C10": 1.97, "C10–C13": 1.54, "Al1–C17": 2.48, "C17–C20": 1.53, "Ti24–Br25": 2.51, "Ti24–Br26": 2.62, "Ti24–Br27": 2.58}, "bader_charge_e": -1.82, "bader_charges_e": {"Al1": 2.2, "Br2": -0.81, "C3": -0.66, "C6": 0.02, "C10": -0.67, "C13": 0.04, "C17": -0.71, "C20": -0.01, "Ti24": 1.06, "Br25": -0.66, "Br26": -0.7, "Br27": -0.69}, "work_function_eV": {"clean": 4.27, "with_it": 4.31}, "d_band_centre_of_the_bonded_atoms_when_clean_eV": 1.13, "largest_move_of_a_slab_atom_Å": 0.28, "wavenumbers_cm-1": "50i 26 32 38 42 51 59 67 75 78 84 91 96 96 105 109 113 118 128 134 142 149 170 198 207 221 225 228 233 252 271 277 297 377 531 584 613 631 680 843 871 904 915 935 944 972 988 998 1032 1151 1178 1185 1216 1220 1352 1358 1367 1376 1392 1396 1427 1442 1445 1446 1452 1455 2813 2893 2905 2905 2912 2930 2942 2944 2959 2960 2966 2981 2986 2999 3006", "structure_Å": "Al1 0.00 0.00 4.07; Br2 1.82 1.02 2.80; C3 -1.25 1.46 4.51; H4 -0.74 1.97 5.36; H5 -2.17 1.04 4.94; C6 -1.59 2.50 3.44; H7 -2.23 3.32 3.83; H8 -0.68 2.97 3.03; H9 -2.13 2.06 2.59; C10 0.70 -1.29 5.39; H11 0.19 -2.26 5.25; H12 0.35 -0.92 6.37; C13 2.22 -1.49 5.42; H14 2.52 -2.22 6.19; H15 2.60 -1.86 4.45; H16 2.75 -0.55 5.63; C17 -1.11 -1.43 2.37; H18 -0.47 -0.56 2.07; H19 -0.57 -2.14 2.99; C20 -2.53 -1.08 2.84; H21 -2.78 -0.03 2.62; H22 -2.66 -1.21 3.93; H23 -3.29 -1.72 2.37; Ti24 -0.95 -4.54 1.54; Br25 -3.22 -4.49 2.62; Br26 -0.66 -6.93 2.56; Br27 1.32 -4.00 2.63; Al(s) 1.37 1.26 0.12; Al(s) -0.97 -1.89 0.26; Ti(s) -1.00 -4.42 -1.15; Al(s) -1.16 -7.02 0.09; Al(s) 1.37 -3.55 0.10; Al(s) -3.40 -5.34 0.08"}}, "notes": ["Whatever has over nine atoms other than H is in a wider cell than the rest. Each energy is taken against its own cell's clean slab."], "doubts": ["Some of these results are doubtful; see the notes after them."], "notes_on_the_results": {"doubts": ["TiBr3* has a moment, but r²SCAN+rVV10 would make the whole slab a magnet. So that method ran without spin, and its energy includes rev-vdW-DF2's change with spin, of -0.00 eV.", "TiBr3* has a moment in RPBE that differs from rev-vdW-DF2's by over 2 μB, so that energy may include the slab's own magnetism."]}, "run_times": ["a search for a fragment's poses with the learned potential PET-MAD (135 atoms): 1,570 s on 16 vCPUs (AMD EPYC).", "a search for a step's saddles with the learned potential PET-MAD (139 atoms): 3,680 s on 16 vCPUs (AMD EPYC).", "rev-vdW-DF2 search for a saddle and its ends in our DFT code, with the learned potential PET-MAD choosing the steps, 2 runs (139 atoms): 995 to 11,045 s each on 16 vCPUs (AMD EPYC, Intel Xeon).", "rev-vdW-DF2 relaxation of a slab in our DFT code (112 atoms): 58 s on 16 vCPUs (AMD EPYC).", "rev-vdW-DF2 single point on a slab in our DFT code, with a search for lower electronic states, 3 runs (112 to 139 atoms): 32 to 586 s each on 16 vCPUs (AMD EPYC).", "r²SCAN+rVV10 single point on a slab in our DFT code, with a search for lower electronic states, 2 runs (112 to 139 atoms): 96 to 139 s each on 16 vCPUs (AMD EPYC).", "optB88-vdW single point on a slab in our DFT code, with a search for lower electronic states, 2 runs (112 to 139 atoms): 53 to 82 s each on 16 vCPUs (AMD EPYC).", "RPBE single point on a slab in our DFT code, with a search for lower electronic states, 2 runs (112 to 139 atoms): 35 to 82 s each on 16 vCPUs (AMD EPYC, Intel Xeon).", "searches for saddles and their ends with a learned potential, and not DFT (139 atoms): 38 s on one shared H100.", "rev-vdW-DF2 force constants of an adsorbate by finite differences in our DFT code, 5 runs (139 atoms): 734 to 3,377 s each on 16 vCPUs (AMD EPYC, Intel Xeon)."]}